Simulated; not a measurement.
{"formula": "FrFeVF6", "space_group": "Imma", "property": "altermagnetism and spin splitting", "method": {"name": "r²SCAN+U (U = 2.5 eV on Fe and 1 eV on V)", "program": "dft", "known_error": "Its classing of a given order agreed with a second analysis for all 137 antiferromagnets in our tests, so it is as sure as the calculated order and structure."}, "notes": ["These values belong to the calculated collinear order, which may well not be the real one, and another order would have others.", "The values leave out spin–orbit coupling.", "The remaining notes are on the crystal's structure and ground state.", "Nearly all the compounds of Fr from which the hull is built are copies of like elements' compounds, so a missing competing phase is likelier than usual.", "In our tests on five chlorides and bromides, the gap in r²SCAN with a U was up to 1.5 eV too narrow. We have tested no fluoride, whose gap may be several eV too narrow.", "r²SCAN+U can choose the wrong magnetic order, or give one to a crystal that really has none."], "values": {"is_altermagnet": false, "largest_spin_moment_within_a_sphere_μB": 3.45, "best_other_order_less_best_altermagnet_meV_per_magnetic_atom": -0.1}, "structure": {"cell": {"a": 7.337, "b": 7.59, "c": 10.564}, "sites": [["Fr", "4e", 0, 0.25, 0.628], ["Fe", "4c", 0.25, 0.25, 0.25], ["V", "4a", 0, 0, 0], ["F", "4e", 0, 0.25, 0.3245], ["F", "4e", 0, 0.25, 0.9411], ["F", "16j", 0.186, 0.045, 0.123]], "relaxed_in": "r²SCAN+U (U = 2.5 eV on Fe and 1 eV on V)", "starting_structure": "a guess, made by putting other elements into another crystal's structure, with its cell estimated from like compounds, by learned potentials and a fit to DFT's volumes"}, "ground_state": {"method": "r²SCAN+U", "program": "dft", "energy_above_hull_meV_per_atom": 0, "magnetic_order": "antiferromagnetic"}, "notes_on_the_results": {"notes": ["In the calculated order, spins are opposed in all of the Fe–Fe pairs at 3.67 Å and in half of the Fe–V pairs at 3.73 Å. The real crystal's pattern can be another.", "It isn't an altermagnet, since a translation takes one spin's atoms to the other's, which makes the two spins' bands the same at every k-point. Of the orders that were searched, the best altermagnet lies within 0.5 meV per Fe or V atom of it, which is too close to rank. That compares the best order of each sort on the structure and k-points of the search's rougher runs, and so leaves out what each gains by relaxing. The two oppose about the same shares of the near pairs of spins, so a list of orders by those shares may show them as one."]}}